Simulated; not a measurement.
{"formula": "Ag8GeS6", "space_group": "Pna2_1", "property": "relaxed structure and ground state", "method": {"name": "r²SCANh", "program": "dft", "in_general": "The crystal is relaxed with density functional theory in a plane-wave PAW code, using r²SCANh, a hybrid of r²SCAN with a tenth of exact exchange, with spin. DFT starts from a learned potential's guess (PET-MAD or PET-OMat) where that lies near the starting structure, and from the starting structure too where the guess goes far. A few collinear magnetic orders are tried wherever a moment survives, and the relaxation keeps the starting symmetry unless such an order lowers it. All this is at 0 K, for perfectly ordered crystals, without zero-point energy, spin–orbit coupling, a Hubbard U or long-range dispersion forces. Here r²SCAN relaxes each crystal first and searches its magnetic orders. r²SCANh then relaxes it again on a coarser k-mesh, and its energy is corrected to the usual mesh by the change that r²SCAN shows between the two. That leaves an error of about 2 meV per atom in an insulator, and up to 20 in a metal. Where both functionals give a crystal no moments and a gap of over 0.15 eV, and r²SCAN shows that the coarser mesh displaces its structure, that is corrected in the same way."}, "values": {"volume_Å3_per_atom": 20.18, "density_g_per_cm3": 6.19, "formation_energy_eV_per_atom": -0.259, "band_gap_eV": 1.54, "least_direct_gap_eV": 1.54, "magnetic_order": "none"}, "structure": {"cell": {"a": 15.19, "b": 7.501, "c": 10.624}, "sites": [["Ag", "4a", 0.0151, 0.0132, 0], ["Ag", "4a", 0.0595, 0.2297, 0.227], ["Ag", "4a", 0.0686, 0.566, 0.9095], ["Ag", "4a", 0.0893, 0.601, 0.5855], ["Ag", "4a", 0.131, 0.2551, 0.7635], ["Ag", "4a", 0.2246, 0.0022, 0.9755], ["Ag", "4a", 0.2291, 0.876, 0.5791], ["Ag", "4a", 0.2411, 0.632, 0.7989], ["Ge", "4a", 0.1237, 0.7296, 0.2411], ["S", "4a", 0.0046, 0.7273, 0.121], ["S", "4a", 0.1136, 0.8184, 0.7584], ["S", "4a", 0.1217, 0.267, -0.0006], ["S", "4a", 0.1215, 0.4925, 0.3657], ["S", "4a", 0.1277, 0.969, 0.3651], ["S", "4a", 0.2404, 0.7271, 0.1176]], "relaxed_in": "r²SCANh", "starting_structure": "a measured one from the Crystallography Open Database", "before_relaxation": {"space_group": "Pna2_1", "cell": {"a": 15.149, "b": 7.476, "c": 10.589}, "sites": [["Ag", "4a", 0.0169, 0.0104, 0], ["Ag", "4a", 0.0622, 0.2257, 0.2348], ["Ag", "4a", 0.0677, 0.5617, 0.9165], ["Ag", "4a", 0.0813, 0.5908, 0.5939], ["Ag", "4a", 0.127, 0.2231, 0.7741], ["Ag", "4a", 0.2237, 0, 0.9797], ["Ag", "4a", 0.2273, 0.8842, 0.5822], ["Ag", "4a", 0.2412, 0.6277, 0.8034], ["Ge", "4a", 0.1243, 0.7285, 0.2495], ["S", "4a", 0.0046, 0.73, 0.1295], ["S", "4a", 0.1136, 0.8131, 0.763], ["S", "4a", 0.1224, 0.2668, 0.009], ["S", "4a", 0.1225, 0.49, 0.3725], ["S", "4a", 0.1274, 0.9684, 0.3741], ["S", "4a", 0.2418, 0.7335, 0.1275]]}}, "measured": ["Measured at an unlisted temperature: a = 15.149 Å, b = 7.476 Å and c = 10.589 Å (Eulenberger, Monatshefte für Chemie - Chemical Monthly, 1977; COD 9009692). The relaxed volume is 0.9% larger. In the measured cell, the relaxed fractional coordinates put every atom within 0.25 Å of its measured place. One Ag atom's 3 nearest Ag in the measured crystal lie at a mean of 3.10 Å, and in the relaxed one the same atoms lie at a mean of 3.01 Å. Either the calculation or the measurement may be at fault, since published coordinates are often much less sure than the cell."], "notes_on_the_results": {"notes": ["Relaxed Ag₈GeS₆: space group Pna2_1, 60 atoms in the primitive cell, 20.18 Å³ per atom, 6.19 g/cm³", "Neighbours: Ag1 has 4 S (3 at 2.50 to 2.60 and 1 at 3.31 Å) and 2 Ag at 2.98 and 3.19 Å [AgS₄, with angles of 88 to 134°; 1 more S at 3.60 Å]. Ag2 has 4 S at 2.61 to 2.67 Å and 4 Ag at 2.98 to 3.21 Å [AgS₄ tetrahedron, angles 96 to 119°]. Ag3 has 4 S (2 at 2.57, 1 at 2.73 and 1 at 2.96 Å) and 3 Ag (1 at 2.91, 1 at 2.96 and 1 at 3.15 Å) [AgS₄, with angles of 81 to 142°]. Ag4 has 3 S (1 at 2.48, 1 at 2.52 and 1 at 2.87 Å, the nearest two 150° apart) and 6 Ag at 2.96 to 3.29 Å. Ag5 has 4 S (3 at 2.50 to 2.56 and 1 at 3.29 Å) and 4 Ag (1 at 2.96, 2 at 3.27 and 1 at 3.31 Å). Ag6 has 4 S (3 at 2.54 to 2.61 and 1 at 3.17 Å) and 5 Ag at 3.09 to 3.36 Å. Ag7 has 4 S at 2.55 to 2.83 Å and 3 Ag (1 at 2.96, 1 at 2.97 and 1 at 3.09 Å) [AgS₄, with angles of 89 to 141°]. Ag8 has 2 S at 2.43 and 2.44 Å (172° apart) and 6 Ag at 2.91 to 3.36 Å. Ge has 4 S (2 at 2.21, 1 at 2.22 and 1 at 2.23 Å) [GeS₄ tetrahedron]. S1 and S5 have 1 Ge at 2.21 to 2.23 Å and 4 Ag at 2.44 to 2.87 Å. S2 has 8 Ag (5 at 2.43 to 2.67 and 3 at 3.17 to 3.31 Å). S3 has 6 Ag at 2.50 to 2.61 Å. S4 has 1 Ge at 2.22 Å and 4 Ag (3 at 2.52 to 2.64 and 1 at 2.96 Å). S6 has 1 Ge at 2.21 Å and 3 Ag (1 at 2.50, 1 at 2.57 and 1 at 2.70 Å). The shortest Ag–Ge distance is 3.70 Å.", "DFT ends in this structure both from the starting structure and from a learned potential's guess. Those two relaxations were in r²SCAN, from whose result r²SCANh went on.", "Formation energy: −0.259 eV per atom, from fcc Ag (space group Fm-3m), Ge (space group Fd-3m) and orthorhombic S₈ (space group Fddd).", "Magnetism: no moments.", "r²SCAN had relaxed the crystal to 20.13 Å³ per atom.", "Band gap (r²SCANh): 1.54 eV, direct, at Γ. On this structure r²SCAN's gap is 0.94 eV, and direct."]}, "run_times": {"this_calculation": ["The learned potential PET-MAD, first guess at the structure, which DFT may not use (60 atoms): 21 s on 4 vCPUs (AMD EPYC).", "r²SCAN single point, 6 runs (60 atoms): from 43 s (32 k-points) to 88 s (12 k-points, spin-polarised) on 16 vCPUs, summing to 6.5 min.", "r²SCAN single point (60 atoms, 4 k-points): 29 s on 4 vCPUs (AMD EPYC).", "r²SCAN relaxation, 2 runs (60 atoms): 56 s (12 k-points, 6 steps) and 80 s (16 k-points, 7 steps) on 16 vCPUs (AMD EPYC).", "r²SCANh single point, 2 runs (60 atoms, 4 k-points): 39 s to 2.3 min each on 32 vCPUs.", "r²SCANh single point (60 atoms, 4 k-points): 5.4 min on 32 vCPUs (AMD EPYC).", "r²SCANh relaxation (60 atoms, 4 k-points, 6 steps): 2.6 min on 32 vCPUs (AMD EPYC).", "r²SCAN single point with band energies, 2 runs (60 atoms, 16 k-points): 73 s (bands at 4 k-points) and 1.8 min (bands at 42 k-points) on 16 vCPUs (AMD EPYC).", "r²SCANh single point with band energies (60 atoms, 4 k-points, bands at 1 k-point): 78 s on 32 vCPUs (AMD EPYC).", "Together these used 9.7 vCPU-hours."]}}